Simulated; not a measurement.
{"formula": "CoC4O4N2S·H2O", "space_group": "P2_1", "property": "a calculation that gave no result", "of": {"calculation": "magnetocrystalline anisotropy", "settings": {"functional": "r2SCAN", "self-consistent": false}}, "method": {"name": "magnetocrystalline anisotropy, for the crystal as relaxed in r²SCAN+rVV10", "program": "dft"}, "notes": ["The remaining notes are on the crystal's structure and ground state.", "Without a U, the gap in r²SCAN+rVV10 of a compound with moments on an open d shell can be several times too narrow.", "r²SCAN+rVV10 can choose the wrong magnetic order, or give one to a crystal that really has none."], "structure": {"cell": {"a": 6.995, "b": 6.993, "c": 13.214, "beta": 91.13}, "sites": [["Co", "2a", 0.2024, 0, 0.3189], ["Co", "2a", 0.2755, -0.0008, 0.8204], ["C", "2a", 0.1013, 0.3167, 0.1911], ["C", "2a", 0.1909, 0.1767, 0.1205], ["C", "2a", 0.2108, 0.3402, 0.9382], ["C", "2a", 0.2267, 0.1836, 0.0157], ["C", "2a", 0.398, 0.0688, 0.511], ["C", "2a", 0.4153, 0.0627, 0.6177], ["C", "2a", 0.4278, 0.6279, 0.3106], ["C", "2a", 0.4539, 0.5845, 0.5691], ["O", "2a", 0.0084, 0.4528, 0.1539], ["O", "2a", 0.0715, 0.4165, 0.6797], ["O", "2a", 0.1185, 0.2763, 0.284], ["O", "2a", 0.189, 0.5091, 0.9629], ["O", "2a", 0.2313, 0.2832, 0.8471], ["O", "2a", 0.2819, 0.5839, 0.5459], ["O", "2a", 0.2956, 0.7249, 0.3463], ["O", "2a", 0.3525, 0.7231, 0.8245], ["O", "2a", 0.4523, 0.5885, 0.2186], ["O", "2a", 0.4786, 0.0872, 0.34], ["N", "2a", 0.2199, 0.0317, 0.4786], ["N", "2a", 0.2304, 0.006, 0.161], ["N", "2a", 0.2525, 0.0108, 0.661], ["N", "2a", 0.2907, 0.0171, 0.9811], ["H", "2a", 0.1384, 0.3859, 0.7439], ["H", "2a", 0.1572, 0.4915, 0.6355], ["H", "2a", 0.2837, 0.6337, 0.8694], ["H", "2a", 0.3999, 0.6578, 0.7639], ["S", "2a", 0.0856, 0.9827, 0.5742], ["S", "2a", 0.3042, 0.8619, 0.0728]], "relaxed_in": "r²SCAN+rVV10", "starting_structure": "a measured one from the Crystallography Open Database"}, "ground_state": {"method": "r²SCAN+rVV10", "program": "dft", "energy_above_hull_meV_per_atom": 186, "magnetic_order": "antiferromagnetic"}, "notes_on_the_results": {"notes": ["The anisotropy is not settled, since the spins' response to spin–orbit coupling comes out unstable. An unstable response may be the method's fault, or the calculated collinear order may be no minimum."]}, "run_times": {"this_calculation": ["r²SCAN single point with force-theorem magnetic anisotropy, stopped by an error, 3 runs (60 atoms, 18 k-points, spin-polarised): 5.8 to 8.7 min each on 16 vCPUs (AMD EPYC), summing to 21 min."]}}